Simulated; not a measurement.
{"formula": "Rb2AgSrCl5", "space_group": "Cmc2_1", "property": "orbital make-up of the electronic states", "method": {"name": "r²SCAN+rVV10, with Löwdin's projections of the states", "program": "our DFT code", "known_error": "In our tests on 61 crystals, our DFT code and VASP agreed within 0.05 eV on a centre and 1 point on a share nine times in ten, but another choice of orbitals often changes a share by 10 to 60% of itself, and typically moves a centre by 0.1 eV, or by 0.3 for an early metal's d and 0.7 for a metal's p."}, "notes": ["Our DFT code projects the states on free atoms' orbitals, made orthogonal by Löwdin's method, and our own script averages over energy, so counts and shares are approximate.", "A shell's centre is the mean energy of the middle 80% of its filled states, over all its element's atoms, and its marks are the means around their 10% and 90% points. Its count includes its share of the bonds, so a formally empty shell has one too.", "Energies are from the valence-band top, and states are counted down to −12 eV, or −17 for Rb 4p and Cl 3p. A shell may have gaps between its marks, so its centre is a mean and needn't be a level. Weight in a distant band can pull a mark far out, and the centre too.", "The shares of the highest filled and the lowest empty state are means over any states that are degenerate with them. Those within 0.3 eV can differ, since a flatter band nearby can outweigh that state.", "The empty d shell of Sr is projected on for the shares, and not for the counts.", "The d shell of Sr is wide enough to take in part of the neighbours' states, so its weight in the filled states can be too high.", "These states are calculated without spin–orbit coupling, which would split Rb 4p.", "The remaining notes are on the crystal's structure and ground state.", "r²SCAN+rVV10 puts Cu's and Ag's filled d levels too high, so such a compound's gap is typically 1 to 2 eV too narrow, and can close."], "caution": "Some of these results are doubtful; see the notes after them.", "values": {"filled_shells": {"Rb 4p": {"electrons_per_atom": 6.0, "centre_eV": -9.39, "lower_mark_eV": -9.5, "upper_mark_eV": -9.3}, "Ag 4d": {"electrons_per_atom": 9.9, "centre_eV": -1.69, "lower_mark_eV": -3.3, "upper_mark_eV": -0.4}, "Cl 3p": {"electrons_per_atom": 5.8, "centre_eV": -2.23, "lower_mark_eV": -3.3, "upper_mark_eV": -0.9}}, "shares_within_0.3_eV_of_the_valence_band_top_percent": {"Ag 4d": 49, "Cl 3p": 48, "the rest": 2}, "shares_within_0.3_eV_of_the_conduction_band_bottom_percent": {"Cl 3p": 8, "Sr 4d": 1, "the rest": 90}, "shares_of_the_highest_filled_state_percent": {"Cl 3p": 49, "Ag 4d": 49, "the rest": 1}, "shares_of_the_lowest_empty_state_percent": {"Cl 3p": 6, "Sr 4d": 1, "the rest": 93}}, "structure": {"cell": {"a": 4.352, "b": 18.347, "c": 13.183}, "sites": [["Rb", "4a", 0, 0.1105, 0], ["Rb", "4a", 0, 0.1258, 0.3825], ["Ag", "4a", 0, 0.4875, 0.2216], ["Sr", "4a", 0, 0.2037, 0.6824], ["Cl", "4a", 0, 0.05, 0.6341], ["Cl", "4a", 0, 0.2891, 0.0373], ["Cl", "4a", 0, 0.3054, 0.3266], ["Cl", "4a", 0, 0.3602, 0.6882], ["Cl", "4a", 0, 0.4996, 0.9107]], "relaxed_in": "r²SCAN+rVV10", "starting_structure": "a calculated one from the Alexandria database"}, "ground_state": {"method": "r²SCAN+rVV10", "program": "our DFT code", "energy_above_hull_meV_per_atom": 22, "magnetic_order": "none"}, "notes_on_the_results": {"notes": ["The highest energy at which Rb 4p holds most of the states is −9.24 eV, and the next band begins 5.30 eV above that.", "The rest of the states lies in shells that aren't named, such as most elements' outer s, or in no orbital, as between the atoms. At the conduction-band bottom it is so large that the named shells are a poor description. Most metals' empty p shells aren't projected on, so their neighbours' counts and shares take in part of that weight."]}, "run_times": {"this_property": ["Our DFT code, r²SCAN+rVV10 single point with density of states, 2 runs (18 atoms, 108 k-points, 845-point k-mesh for the density of states): 2.5 to 2.9 min each on 16 vCPUs (Intel Xeon).", "Of these, the runs added for the analysis of the shells (methods run: r²SCAN+rVV10) used 46 vCPU-minutes.", "Of these, the runs added for the analysis of the band edges (methods run: r²SCAN+rVV10) used 39 vCPU-minutes.", "A calculation may also rest on runs that weren't added for it."]}}